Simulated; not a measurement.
{"formula": "BaGeSiS4", "space_group": "P2_1/m", "property": "spin–orbit splittings at the band edges", "method": {"name": "r²SCAN with spin–orbit coupling", "program": "dft", "known_error": "In our tests on 11 semiconductors with no atom heavier than tellurium, r²SCAN's split-off energies were typically 5% under the measured ones (in Carrier and Wei, arXiv:cond-mat/0403409), while its gaps are usually too narrow, and its spin splittings have had only one test against measurement (Sakano et al., arXiv:1205.3005)."}, "notes": ["The bands, and so the gap, were made self-consistent with spin–orbit coupling, with no atom moved.", "The crystal has an inversion, which with time reversal keeps every level twofold, so no band's spins are split.", "Coordinates of k are in the reciprocal axes of the conventional cell.", "The remaining notes are on the crystal's structure and ground state.", "The gap in r²SCAN+rVV10 is typically 20 to 30% too narrow, by our tests."], "structure": {"cell": {"a": 7.4, "b": 6.544, "c": 7.726, "beta": 108.05}, "sites": [["Ba", "2e", 0.0119, 0.25, 0.2468], ["Ge", "2e", 0.4877, 0.25, 0.2361], ["Si", "2e", 0.3089, 0.25, 0.7722], ["S", "2e", 0.0718, 0.25, 0.8645], ["S", "2e", 0.585, 0.25, 0.9694], ["S", "4f", 0.2857, 0.5049, 0.5933]], "relaxed_in": "r²SCAN+rVV10", "starting_structure": "a calculated one from the Alexandria database"}, "values": {"r²SCAN_gap_without_the_coupling_eV": 2.79, "r²SCAN_gap_with_the_coupling_eV": 2.79, "valence_top_at": "Γ", "conduction_bottom_at": "near k = (0.26, 0, −0.29)", "valence_spin_splitting_meV": 0, "valence_spin_splitting_coefficient_α_eV_Å": 0, "conduction_spin_splitting_meV": 0, "conduction_spin_splitting_coefficient_α_eV_Å": 0}, "ground_state": {"method": "r²SCAN+rVV10", "program": "dft", "energy_above_hull_meV_per_atom": 30, "magnetic_order": "none"}, "notes_on_the_results": {"notes": ["Without the coupling, neither edge is a threefold level that lies clear of the other bands, so no split-off energy is given."]}, "run_times": {"this_property": ["r²SCAN single point (14 atoms, 24 k-points): 8 s on 4 vCPUs (Intel Xeon).", "r²SCAN single point (14 atoms, 120 k-points): 7 s on 16 vCPUs (Intel Xeon).", "r²SCAN single point with band energies, 2 runs (14 atoms, 24 k-points): 7 s (bands at 40 k-points) and 20 s (bands at 85 k-points) on 16 vCPUs (Intel Xeon).", "r²SCAN single point with band energies, 2 runs (14 atoms, 24 k-points): 15 s (bands at 20 k-points) and 22 s (bands at 36 k-points) on 4 vCPUs (Intel Xeon).", "r²SCAN+SOC single point with band energies (14 atoms, 24 k-points, with a search for the band edges): 3.7 min on 16 vCPUs (AMD EPYC).", "Together these used 72 vCPU-minutes."]}}